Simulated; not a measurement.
{"property": "core-level binding energies and their shifts (XPS)", "surface": "hydroxylated monoclinic HfO₂(001), with 7.6 bridging OH per nm²", "species": "Cl2 (chlorine), adsorbed whole. 1 of its Cl is bonded to 1 Hf of the surface. It accepts 1 hydrogen bond.", "structure_from": "r²SCAN+rVV10 in our DFT code relaxed it, after a search with a learned potential. It's the lowest structure found in which the adsorbate stays whole, and its reactions, which may lead lower, weren't searched for. In that functional it lies at -0.62 eV from the clean slab and the free adsorbate.", "series": ["Core levels after adsorption of chlorinating gases on hydroxylated monoclinic HfO₂(001), with 7.6 bridging OH per nm², changing the gas", "Core levels after adsorption of Cl2 on hydroxylated HfO₂, changing its form and face", "Core levels after adsorption of Cl2 on monoclinic HfO₂(001), changing how the surface is ended"], "slab": "The slab was cut from the bulk crystal, with 4 trilayers, of which the lowest is held. Water was split on it, at places that were sought with the learned potential PET-MAD and ranked in r²SCAN+rVV10. Its back has the same ending, which is held too. Here its cell has 16 H, 72 O, 32 Hf and 2 Cl in all, on 1.06 nm², which makes 0.95 of the added species per nm².", "definition": "A binding energy is the energy that takes one electron out of that atom's core shell, with the other electrons relaxed and the nuclei held, as in the main line of an X-ray photoelectron spectrum (XPS). It counts from the clean face's vacuum level, with the substrate's own lines held where they are on the clean face, as spectra are aligned in practice. A measured spectrum counts from the sample's Fermi level, and so lies several eV lower, so it's the distances between the lines here, the substrate's included, that compare with one. A shift is this line less the other, so that a positive one is a higher binding energy. Its initial-state part is the change in the depth of the shell's Kohn–Sham level without a hole, and its final-state part is the rest, which is negative where the hole is better screened. Satellites, multiplets and vibrations are left out.", "method": "Plane-wave PAW DFT in VASP 6.6.1, in r²SCAN, HSE06 and PBEsol, all on that one structure, with a cutoff of 450 eV, real-space projectors, Gaussian smearing of 0.05 eV, the Γ point, and the Coulomb kernel cut off across the vacuum. The PAW files are H, O, Hf_sv_GW and Cl_GW. Each energy is the difference of two self-consistent total energies, with and without the hole (ΔSCF). The hole is spherical and has no spin, and the rest of the core is frozen. The runs have no spin. The electron leaves the slab. Our own classical correction turns the thin slab, with a hole in every cell, into a thick solid with one hole. It treats the hole as a charge in a layered dielectric (after Komsa and Pasquarello, Phys. Rev. Lett. 110, 095505, 2013), whose permittivity is the slab's own answer to a field in r²SCAN. With a hole the bands' fillings are held, with few or no empty bands, so VASP's warnings of too few bands and of their order are expected. The energy is minimised until a step gains under 3 meV, or for at most 16 steps (twice, if those still gain over 30), in PBEsol from the ground state's orbitals, and then in each other functional from the last one's. That aims at the state which grows out of the ground state, though where the hole pulls an empty level down, electrons can drift into it. Charges are Bader's, from critic2, and count the hole's own. They're only a rough guide to a shift, since a hole makes its atom's basin swell, and the border between two atoms of one element moves easily. So a species' gain of Bader electrons overstates what the hole draws from the slab, most of all where its atom is bonded to the surface. A bond here is a distance within about 0.4 Å of the sum of two covalent radii.", "scale": "The calculation gives only differences, so each functional is made to match one measured line of each element, which no shift depends on: Cl 2p3/2 at 207.39 eV in HCl gas (as given by Beach, 1985); Hf 4f7/2 at 14.2 eV from the Fermi level in hafnium (as given by the X-Ray Data Booklet), with HSE06 made to match r²SCAN on HfCl4 gas instead; O 1s at 539.9 eV in H2O gas (as given by Ozaki et al., 2016). ", "known_errors": "Our lab check was on OH, water and small molecules on oxides, half of them on TiO₂. r²SCAN missed 14 measured shifts between two lines of one element in one sample by 0.30 eV on average, or 11% of their mean size (HSE06 by 0.31 eV and PBEsol by 0.29 eV), and by 1.1 at most, and had the right sign in 14 of the 14 of 0.2 eV or more. It missed 4 distances between lines of unlike elements by 0.34 eV on average, or 0.16% (HSE06 by 0.26 eV and PBEsol by 0.53 eV), and by 0.5 at most. That met our own marks. It had no case like this one, with such a species on this sort of substrate, so these values' errors may be larger. A transition metal's own line in a compound is less sure: r²SCAN missed 6 measured shifts of Ti, Cr, Fe and Co between gases by 0.45 eV on average, or 18% (HSE06 by 0.30 eV). The scale of Hf is set in a metallic crystal, and carries over to other materials less well. On such scales r²SCAN's binding energies of gases were off from measurements by -0.1 to +0.1 eV for Sn, -1.2 to -0.3 eV for Ti, -1.1 to -0.3 eV for Cr, +0.3 to +0.4 eV for Fe and +0.2 to +0.9 eV for Co (at most 0.3%), and no other element was tested. A distance between such a line and another element's has that error too, and shifts between like compounds should be surer. On the molecules by which we chose the PAW files, r²SCAN's shifts differed on average from those of all-electron PySCF, whose whole core relaxes, by 0.09 eV for Cl (3%; 7 molecules; 0.03 eV in the final-state part alone), 0.04 eV for Hf (2%; 3 molecules; 0.25 eV in the final-state part alone) and 0.03 eV for O (2%; 8 molecules; 0.05 eV in the final-state part alone). In tests on a few insulators and semiconductors, a line moved by 0.03 eV on average and 0.16 at most with the holes twice as far apart, at the same coverage (21 holes, in PBEsol); by 0.03 eV on average and 0.10 at most with a thicker slab (9 holes, in PBEsol); by 0.01 eV on average and 0.08 at most with a finer k-mesh (15 holes, in PBEsol); by 0.03 eV on average and 0.13 at most with a cutoff of 600 eV and exact projectors (9 holes, in r²SCAN). Between our thin slabs of one compound, the distance of the substrate's own lines from each other varies by up to about 0.4 eV (0.7 in SrTiO₃). No shift of a surface species from a free molecule was checked against measurements, and such a one also has the error of the face's vacuum level. The lines are for this coverage, and include the field of the species in the other cells. In three PBEsol tests outside metals, a quarter of the coverage moved a line by 0.14 to 0.37 eV, or 14 to 27% of the species' change to the vacuum level. A line also depends on its structure: bonds 0.02 Å shorter moved one molecule's Hf 4f by 0.22 eV.", "substrate": {"about": "Its own lines are of a hole on one atom near the clean slab's middle, which is only 5 Å under its outermost atoms, moved by their initial-state shifts to the mean of that element's atoms there.", "binding_energy_eV": {"Hf 4f7/2": {"r²SCAN": 21.39, "HSE06": 21.39, "PBEsol": 21.0}, "O 1s": {"r²SCAN": 535.3, "HSE06": 535.31, "PBEsol": 535.4}}, "standard_deviation_of_those_atoms'_levels_in_r²SCAN_eV": {"Hf": 0.03, "O": 0.16}, "electronic_permittivity_in_the_slab's_middle_in_r²SCAN": 4.3, "change_of_the_vacuum_level_from_the_clean_face's_in_r²SCAN_eV": 0.14}, "lines": [{"line": "Cl 2p3/2", "atom": "Cl1", "which_is": "Cl in Cl2, bonded to Cl, and to Hf of the surface", "atoms_like_it_with_itself": 1, "bond_lengths_ang": {"Cl": [2.07], "surface Hf": [2.8]}, "hydrogen_bonds": ["accepted from O, 2.30 Å from the H"], "height_over_the_clean_face's_outermost_heavy_atom_ang": 1.4, "rerun": "So r²SCAN and HSE06 were run again from r²SCAN's own ground state, which stops sooner, with less of that transfer, and those are the values here. Where a transfer is real, the first value may be the better one. PBEsol's correction for the images takes the new dipole too. At first r²SCAN gave 205.67 eV.", "doubt": "Its energy was slow to settle, probably as electrons drifted into a level that the hole pulls down. So every functional's value may include some or all of that transfer, and a measured line may be split, or lie higher. ", "binding_energy_eV": {"r²SCAN": 205.89, "HSE06": 206.15, "PBEsol": 205.77}, "shifts": [{"from": "free Cl2's Cl bonded to Cl", "eV": {"r²SCAN": -2.03, "HSE06": -1.75, "PBEsol": -2.14}, "initial-state_part_in_r²SCAN_eV": 0.29, "final-state_part_in_r²SCAN_eV": -2.32}], "in_r²SCAN": {"bader_charge_without_and_with_the_hole_e": [-0.03, 0.33], "species'_gain_of_bader_electrons_with_the_hole": 0.41, "correction_for_the_hole's_images_already_included_eV": 3.29}}, {"line": "Cl 2p3/2", "atom": "Cl2", "which_is": "Cl in Cl2, bonded to Cl", "atoms_like_it_with_itself": 1, "bond_lengths_ang": {"Cl": [2.07]}, "height_over_the_clean_face's_outermost_heavy_atom_ang": 2.7, "rerun": "So r²SCAN and HSE06 were run again from r²SCAN's own ground state, which stops sooner, with less of that transfer, and those are the values here. Where a transfer is real, the first value may be the better one. PBEsol's correction for the images takes the new dipole too. At first r²SCAN gave 204.45 eV.", "doubt": "Its energy was slow to settle, probably as electrons drifted into a level that the hole pulls down. So every functional's value may include some or all of that transfer, and a measured line may be split, or lie higher. ", "binding_energy_eV": {"r²SCAN": 204.63, "HSE06": 204.83, "PBEsol": 204.54}, "shifts": [{"from": "free Cl2's Cl bonded to Cl", "eV": {"r²SCAN": -3.29, "HSE06": -3.07, "PBEsol": -3.37}, "initial-state_part_in_r²SCAN_eV": -0.77, "final-state_part_in_r²SCAN_eV": -2.52}], "in_r²SCAN": {"bader_charge_without_and_with_the_hole_e": [-0.11, 0.32], "species'_gain_of_bader_electrons_with_the_hole": 0.46, "correction_for_the_hole's_images_already_included_eV": 3.37}}, {"line": "Hf 4f7/2", "atom": "Hf3", "which_is": "surface Hf bonded to 6 O, and to Cl of the species", "atoms_like_it_with_itself": 1, "bond_lengths_ang": {"O": [2.01, 2.05, 2.07, 2.13, 2.14, 2.22], "species Cl": [2.8]}, "height_over_the_clean_face's_outermost_heavy_atom_ang": -1.2, "binding_energy_eV": {"r²SCAN": 21.46, "HSE06": 21.45, "PBEsol": 21.07}, "shifts": [{"from": "the substrate's own line", "eV": {"r²SCAN": 0.06, "HSE06": 0.07, "PBEsol": 0.06}, "initial-state_part_in_r²SCAN_eV": -0.08, "final-state_part_in_r²SCAN_eV": 0.14}], "in_r²SCAN": {"bader_charge_without_and_with_the_hole_e": [2.62, 2.75], "correction_for_the_hole's_images_already_included_eV": 3.02}}], "agreement_of_the_functionals": {"shifts_whose_sign_they_agree_on": 2, "shifts_whose_sign_they_disagree_on": 0, "other_shifts_within_0.1_eV_of_zero_in_one_or_more": 1, "their_mean_span": "0.23 eV, or 13% of the shifts' mean size"}, "clean_face's_top_atoms'_binding_energies_in_r²SCAN_eV": ["Hf bonded to 6 O, 1.2 Å deep: 21.38", "Hf bonded to 7 O, 1.5 Å deep: 21.54"], "structure": {"about": "In Å, with z along the outward normal. The atoms with lines are numbered, and the rest of the species and the slab's nearest atoms follow.", "cell_ang": [[10.179, 0.0, 0.0], [0.0, 10.368, 0.0], [0.0, 0.0, 24.0]], "atoms": ["Cl1 0.00 0.00 0.00", "Cl2 1.64 -0.17 1.26", "Hf3 -0.20 -1.01 -2.60", "O -1.63 0.06 -1.68", "O 1.04 0.53 -3.17", "O -0.77 -2.44 -3.97", "O -1.07 -2.57 -1.44", "O 1.62 -2.03 -2.11", "O -1.26 0.07 -4.22", "H -0.49 2.05 -0.92", "H 2.20 -1.48 -1.56", "H -0.57 -3.18 -0.89", "H -2.88 -1.41 -1.63", "O -1.04 2.63 -1.46", "Hf -2.30 1.57 -2.89", "Hf -2.28 -3.64 -2.89", "Hf 0.33 1.18 -5.15", "Hf -1.90 -1.45 -5.59", "O -3.49 -2.01 -2.10", "O 3.54 0.09 -1.71"]}, "run_times": ["the ground state of a slab in VASP, in PBEsol and then r²SCAN and then HSE06, with its answer to a field (122 atoms): 1,574 s on 16 vCPUs (Intel Xeon).", "a core hole of a slab in VASP, in PBEsol and then r²SCAN and then HSE06, 3 runs (122 atoms): 1,491 to 1,996 s each on 16 vCPUs (AMD EPYC, Intel Xeon).", "a core hole of a slab in VASP, in r²SCAN and then HSE06, 2 runs (122 atoms): 1,357 to 1,390 s each on 16 vCPUs (AMD EPYC, Intel Xeon)."]}